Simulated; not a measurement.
{"formula": "TlCeHgSe3", "space_group": "Cmcm", "property": "magnetic ground state among collinear orders", "method": {"name": "r²SCAN+rVV10", "program": "dft", "known_error": "On compounds of Ce, Yb and the actinides in our tests, it told rightly whether a magnet has a net moment or is an antiferromagnet in 29 of 41, and gave moments to 30 of 43 that have no magnetic order. Its competing phases and elements may have used any of our builds. Put on one zero, their energies agreed within 0.13 meV per atom in nine of ten, but about one magnetic run in fifty ended in another state."}, "notes": ["The moments are spins alone, and a site's is that within a sphere whose radius is about 0.4 of its atom's shortest bond.", "The values with spin–orbit coupling rest on a further run, with no atom moved and the spins started along c. All the others leave it out. A small change in Ce's spin doesn't show that the coupling matters little.", "r²SCAN leaves the 4f electron of trivalent Ce at the Fermi level, which can make an insulator a metal. A partly filled 4f shell has several states in r²SCAN, and a calculation can end in one that is up to 0.1 eV per atom above the lowest.", "Beside the open 4f shell of trivalent Ce, Eu or Yb, the gap in r²SCAN+rVV10 usually opens at the 4f levels, and was 4 to 8 times too narrow in our tests on five oxides.", "The moment on Ce is the spin alone, without the orbital moment, which opposes the spin and is usually larger."], "caution": "Some of these results are doubtful; see the notes after them.", "values": {"magnetic_order": "antiferromagnetic", "kind_of_order_is_decided_in_this_method": false, "net_moment_μB_per_formula_unit": 0.0, "site_moments_μB": {"Ce": [1.02, -1.02]}, "with_spin_orbit": {"sizes_of_spin_moments_μB": {"Ce": 1.01}}, "without_it_on_the_same_k_points": {"sizes_of_spin_moments_μB": {"Ce": 1.02}}, "list_of_orders": [{"order": "the ground state's order (spins opposed in none of the Ce–Ce pairs at 4.34 Å, all at 5.64 Å and none at 7.42 Å)", "energy_meV_per_magnetic_atom": -0.6}, {"order": "spins opposed in none of the Ce–Ce pairs at 4.34 Å, all at 5.64 Å and all at 7.42 Å", "energy_meV_per_magnetic_atom": -0.5}, {"order": "spins opposed in none of the Ce–Ce pairs at 4.34 Å, half at 5.64 Å and none at 7.42 Å", "energy_meV_per_magnetic_atom": -0.4}, {"order": "spins opposed in none of the Ce–Ce pairs at 4.34 Å, half at 5.64 Å and all at 7.42 Å", "energy_meV_per_magnetic_atom": -0.3}, {"order": "spins opposed in all of the Ce–Ce pairs at 4.34 Å, all at 5.64 Å and half at 7.42 Å", "energy_meV_per_magnetic_atom": -0.2}, {"order": "parallel spins", "energy_meV_per_magnetic_atom": 0}]}, "structure": {"cell": {"a": 4.34, "b": 14.189, "c": 11.272}, "sites": [["Tl", "4c", 0, 0.2515, 0.25], ["Ce", "4a", 0, 0, 0], ["Hg", "4c", 0, 0.5431, 0.25], ["Se", "4c", 0, 0.9235, 0.25], ["Se", "8f", 0, 0.3607, 0.5527]], "relaxed_in": "r²SCAN+rVV10", "starting_structure": "a calculated one from the Open Quantum Materials Database"}, "ground_state": {"method": "r²SCAN+rVV10", "program": "dft", "energy_above_hull_meV_per_atom": 18}, "notes_on_the_results": {"notes": ["By their coarse meshes of k-points, the list's energies can be several meV off.", "The lowest orders that were compared lie within 1 meV per magnetic atom of each other, so in this method the crystal would order only below about 10 K, if at all, unless other pairs of spins couple more strongly.", "The magnetic order is undecided, since the lowest states are too close to rank with confidence. One of them has a net moment of 1.0 μB per formula unit, and the values are for another. Spins are parallel out to 4.34 Å, and opposed in all of the Ce–Ce pairs at 5.64 Å and in all at 7.11 Å. The spins form alternating (001) layers, 5.6 Å apart.", "This is the lowest state found from ten collinear starts. The list's distances and energies, per Ce, are from rougher runs with fewer k-points, on the structure relaxed from parallel spins. With the full k-points, and relaxed only where that promised a gain, this state lies 0.4 meV per Ce below parallel spins. Relaxing this order promised next to no gain, so its structure is the one to which the parallel start relaxed. The list leaves out further states, from −0.1 up."]}}